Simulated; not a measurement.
{"formula": "Sc(NH3)(NH2)F2", "space_group": "P2_1/c", "property": "refractive index and optical absorption", "method": {"name": "r²SCAN+rVV10 by independent particles, moved to HSE06's gap, without excitons, local fields, phonons or spin–orbit coupling", "program": "dft", "known_error": "In our tests on 54 crystals with direct gaps over 1.2 eV, it missed the refractive index measured below the gap by 3% on average, while Abbe numbers were about a quarter too high, and absorption near the edge was often only half the measured."}, "notes": ["Local fields would lower the index and the absorption most for light polarised perpendicular to its layers. In our tests on four layered semiconductors, that index less the one within the layers was 0.2 to 0.6 too high, so a large birefringence may be half the real one, and a small one many times too small or of the wrong sign.", "The onsets rest on HSE06's gap, which is too narrow in such halides, and leave out excitons, which lower a real edge and so take back part of that error. In our tests on five, that gap lay from 1.5 eV under the measured edge of absorption to 0.3 above it.", "The remaining notes are on the crystal's structure and ground state.", "The gap in r²SCAN+rVV10 is typically 20 to 30% too narrow, by our tests."], "structure": {"cell": {"a": 7.653, "b": 5.346, "c": 11.066, "beta": 128.75}, "sites": [["Sc", "4e", 0.2247, 0.0487, 0.3737], ["N", "4e", 0.0112, 0.1478, 0.8449], ["N", "4e", 0.3385, 0.1881, 0.7701], ["H", "4e", 0.0712, 0.7117, 0.6158], ["H", "4e", 0.1083, 0.0043, 0.9191], ["H", "4e", 0.2245, 0.1467, 0.6554], ["H", "4e", 0.3882, 0.0207, 0.8271], ["H", "4e", 0.4768, 0.2417, 0.2881], ["F", "4e", 0.1804, 0.6519, 1.0006], ["F", "4e", 0.4781, 0.6915, 0.9216]], "relaxed_in": "r²SCAN+rVV10", "starting_structure": "a guess, made by putting other elements into another crystal's structure, and relaxing or resizing it with learned potentials"}, "values": {"refractive_index_at_long_wavelengths": 1.58, "electronic_permittivity": 2.5, "refractive_index_at_589_nm": 1.59, "refractive_index_at_589_nm_by_polarisation": {"at 17° from a": 1.58, "at 56° from c": 1.6, "along b": 1.6}, "birefringence_at_long_wavelengths": 0.018, "birefringence_at_589_nm": 0.02, "abbe_number": 59, "onset_of_direct_absorption_at_1_per_μm_eV": 6.88, "onset_above_band_gap_eV": 0.04, "onset_of_direct_absorption_at_10_per_μm_eV": 6.92, "direct_absorption_at_589_nm_per_μm": 0, "efficiency_of_an_ideal_solar_cell_0.5_μm_thick_by_direct_absorption_percent": 0.0}, "ground_state": {"method": "r²SCAN+rVV10", "program": "dft", "energy_above_hull_meV_per_atom": 0, "magnetic_order": "none"}, "notes_on_the_results": {"notes": ["Every transition is moved up by 1.40 eV, which makes the least direct gap 6.88 eV, as in HSE06. The band gap in HSE06 is 6.84 eV, and without phonons nothing is absorbed between the two.", "The transition across r²SCAN+rVV10's least direct gap, at Γ, is weak: its Kane energy 2|p|²/m is 0.26 eV, as a mean over polarisations. The first transition at that point whose mean Kane energy is 1 eV or more lies 0.46 eV higher. But absorption is strong just above that gap, so the transition across the least direct gap doesn't describe the edge.", "Some polarisation reaches 1 per μm at 6.88 eV, and at 7.05 eV all of them do, a spread of 0.16 eV. The first polarisation lies at 51° from a and the last at 7° from c, 85° apart.", "Up to 14 eV, the mean ε₂, smoothed by 0.1 eV, has 6 peaks, of which the lowest in energy and the most prominent are 1.6 at 7.2 eV, 3.8 at 9.8 eV, 3.1 at 10.8 eV and 2.2 at 12.7 eV."]}, "run_times": {"this_property": ["HSE06 single point with band energies (40 atoms, 18 k-points, bands at 6 k-points): 13 s on 16 vCPUs (Intel Xeon).", "r²SCAN+rVV10 single point with independent-particle optics (40 atoms, 48 k-points, 24-point k-mesh for the optics, 191 bands, k·p interpolation between the k-points): 24 s on 16 vCPUs (AMD EPYC).", "r²SCAN+rVV10 single point with independent-particle optics (40 atoms, 48 k-points, 1 k-point for the optics, 83 empty bands): 16 s on 16 vCPUs (AMD EPYC).", "Together these used 14 vCPU-minutes."]}}